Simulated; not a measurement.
{"pair": "F–Bi", "atomic_numbers": [9, 83], "series": ["Short-range repulsion between F and another atom", "Short-range repulsion between Bi and another atom"], "about": "The energy of two neutral atoms as they're pushed together, over that of the separate atoms in the same method. It sets how an ion scatters and slows in plasma etching, sputtering and implantation. Each value is that of the lowest electronic state found with the nuclei at rest. A real collision can be too fast to stay in that state, and can eject electrons, and in a solid the neighbours change the last few eV.", "method": "All-electron calculations in PySCF, spin-unrestricted, with scalar relativity (spin-free X2C), Gaussian nuclei, density fitting and no spin–orbit coupling. The basis is Dyall's uncontracted all-electron triple-zeta one, to which we added even-tempered diffuse functions, and d and f functions in its gaps. It has no counterpoise correction. Of the functionals, r²SCAN is the main one, and only ωB97M-V has a term for dispersion.", "search": "At each distance r²SCAN searched the spins and the numbers of filled σ, π, δ and φ orbitals, in the like double-zeta basis, with real orbitals and the symmetry C2v. It moved one electron at a time, tried the neighbouring distances' configurations and orbitals, and tried opposite spins on the two atoms. The other methods ranked up to twelve of its configurations within 2 eV of its lowest, in that basis. Its own lowest few and each of theirs were then run in the triple-zeta basis, where each method gives its lowest. They all start from r²SCAN's orbitals, so they can miss a state that it puts higher or lacks, as where Hartree–Fock would part the two spins further, or slide into another of the same symmetry. No solution's stability was tested, so one may be a saddle point, and too high. For each free atom, up to eight within 2 eV were run in every method. A d-block atom was also run from every high-spin filling of its s and d orbitals, and of their hybrids. Under about 100 eV, Hartree–Fock then made a like search of its own for the pair, and gives the lower of its two results. MP2 and CCSD(T) weren't run on that search's states.", "correlated_methods": "CCSD(T) is unrestricted MP2 in the triple-zeta basis, plus the difference between CCSD(T) and MP2 in the double-zeta one, without its highest empty orbitals. For the pair it's the lowest over the configurations that are lowest in r²SCAN, ωB97M-V or MP2. A run with an amplitude over 0.6 has broken down, and isn't counted, for the pair or for an atom. CCSD(T) also needs the same Hartree–Fock determinant in both bases. So under 100 eV it isn't given where a jump in the difference between their MP2 correlation energies suggests otherwise, as at about 0.2% of points. MP2 and CCSD(T) correlate the outer 28 of the 92 electrons, and are given only at distances where a gap still lies between those and the rest. In MP2 tests of four heavy pairs that freeze shallow shells, that raised the repulsion by up to 4% at 20 to 110 eV, and by up to 16% at a few eV.", "formulas": "ZBL, Kr–C and Molière aren't calculations of this pair. They're the general screened Coulomb formulas that simulators of sputtering and implantation use, with the last two on Firsov's screening length, as in SDTrimSP's manual (Mutzke et al., report IPP 2019-02).", "numerical_checks": "A sample of 89 pairs was searched again, about twice as widely. Atoms with open d shells are the hardest to search, and there is one such atom in 39 of those pairs, and two in 14. Of the sample's 1845 distances, the second search was over 0.05 eV lower at 5 (at worst by 0.08 eV, for Mg–La at 2.2 Å, or 4% of its energy of 2.11 eV), and the first at 4 (at worst by 0.12 eV, for Br–Zr at 2 Å, or 7.1% of its energy of -1.67 eV). At 24 test geometries of 12 pairs, a much finer grid, exact integrals on the same density, and dropping fewer nearly dependent functions each moved r²SCAN's repulsion by at most 0.004 eV, and at most 0.7%.", "lab_check": "This sort of pair hasn't been checked against measurements, which we have only for pairs of noble gases. Pairs of noble gases missed our check against 26 curves of 14 pairs, which were fitted to the scattering of fast beams between 1954 and 1974, and mostly come from one review (Leonas, Sov. Phys. Usp. 15, 266 (1973)). At the middles of those curves, from 0.4 to 78 eV, r²SCAN's closest approach is off by a mean 5.4% (the mark was 5%, the signed mean is +3.7% and the worst 13%), CCSD(T)'s by 5.4% and the ZBL formula's by 9.7%. In its changes between pairs, of a mean 0.61 Å, r²SCAN is off by 21% (the mark was a third), with the right sign in 219 of the 222 over 0.1 Å.", "doubts": ["All the methods lack spin–orbit coupling, which is strong in Bi. In rough tests of six pairs with W, Pt, Pb or Bi (smeared r²SCAN without spin, in the double-zeta basis), it raised the repulsion by 8 to 48% at 2 to 5 eV, and moved it by up to 5% near 35 eV, and by at most 0.6% over 200 eV. So the last few eV are probably too low, and the free atom's spin needn't be the real one's."], "free_atoms_in_r²SCAN": {"F": {"spin": 1, "highest_filled_level_eV": -10.77}, "Bi": {"spin": 3, "highest_filled_level_eV": -5.56}}, "energies_eV": [{"distance_Å": 0.25, "r²SCAN": 7255.0, "LDA": 7241.7, "PBE0": 7253.2, "ωB97M-V": 7255.8, "Hartree–Fock": 7264.9, "ZBL": 7794.3, "Kr–C": 7219.9, "Molière": 7282.0}, {"distance_Å": 0.3, "r²SCAN": 4681.0, "LDA": 4670.3, "PBE0": 4679.5, "ωB97M-V": 4681.3, "Hartree–Fock": 4687.9, "ZBL": 5052.7, "Kr–C": 4674.4, "Molière": 4899.5}, {"distance_Å": 0.35, "r²SCAN": 3167.0, "LDA": 3157.2, "PBE0": 3165.6, "ωB97M-V": 3167.3, "Hartree–Fock": 3173.5, "MP2": 3168.1, "CCSD(T)": 3168.9, "ZBL": 3418.9, "Kr–C": 3153.0, "Molière": 3448.5}, {"distance_Å": 0.4, "r²SCAN": 2227.1, "LDA": 2218.2, "PBE0": 2225.9, "ωB97M-V": 2227.6, "Hartree–Fock": 2233.1, "MP2": 2228.5, "CCSD(T)": 2229.2, "ZBL": 2392.3, "Kr–C": 2194.7, "Molière": 2504.7}, {"distance_Å": 0.45, "r²SCAN": 1606.8, "LDA": 1598.7, "PBE0": 1605.7, "ωB97M-V": 1607.4, "Hartree–Fock": 1612.8, "MP2": 1608.4, "CCSD(T)": 1609.0, "ZBL": 1719.6, "Kr–C": 1566.9, "Molière": 1860.7}, {"distance_Å": 0.5, "r²SCAN": 1178.1, "LDA": 1170.7, "PBE0": 1177.0, "ωB97M-V": 1178.6, "Hartree–Fock": 1183.5, "MP2": 1179.6, "CCSD(T)": 1180.0, "ZBL": 1263.7, "Kr–C": 1142.4, "Molière": 1405.3}, {"distance_Å": 0.6, "r²SCAN": 657.5, "LDA": 651.2, "PBE0": 656.6, "ωB97M-V": 657.9, "Hartree–Fock": 663.0, "MP2": 658.7, "CCSD(T)": 659.1, "ZBL": 718.7, "Kr–C": 638.8, "Molière": 830.3}, {"distance_Å": 0.7, "r²SCAN": 385.3, "LDA": 380.1, "PBE0": 384.5, "ωB97M-V": 385.6, "Hartree–Fock": 389.7, "MP2": 386.1, "CCSD(T)": 386.4, "ZBL": 430.7, "Kr–C": 376.5, "Molière": 506.5}, {"distance_Å": 0.8, "r²SCAN": 235.9, "LDA": 231.5, "PBE0": 235.2, "ωB97M-V": 236.0, "Hartree–Fock": 239.6, "MP2": 236.4, "CCSD(T)": 236.6, "ZBL": 268.3, "Kr–C": 230.7, "Molière": 315.9}, {"distance_Å": 0.9, "r²SCAN": 149.1, "LDA": 145.5, "PBE0": 148.6, "ωB97M-V": 149.4, "Hartree–Fock": 152.6, "MP2": 149.6, "CCSD(T)": 149.9, "ZBL": 172.2, "Kr–C": 145.5, "Molière": 200.3}, {"distance_Å": 1.0, "r²SCAN": 93.77, "LDA": 90.52, "PBE0": 93.33, "ωB97M-V": 93.96, "Hartree–Fock": 97.06, "MP2": 93.78, "CCSD(T)": 94.27, "ZBL": 113.3, "Kr–C": 93.81, "Molière": 128.6}, {"distance_Å": 1.1, "r²SCAN": 56.97, "LDA": 54.29, "PBE0": 56.67, "ωB97M-V": 57.09, "Hartree–Fock": 59.74, "MP2": 56.89, "CCSD(T)": 57.29, "ZBL": 76.11, "Kr–C": 61.5, "Molière": 83.4}, {"distance_Å": 1.2, "r²SCAN": 33.35, "LDA": 31.14, "PBE0": 33.17, "ωB97M-V": 33.44, "Hartree–Fock": 35.7, "MP2": 33.26, "CCSD(T)": 33.55, "ZBL": 52.09, "Kr–C": 40.84, "Molière": 54.54}, {"distance_Å": 1.3, "r²SCAN": 18.43, "LDA": 16.54, "PBE0": 18.33, "ωB97M-V": 18.49, "Hartree–Fock": 20.52, "MP2": 18.34, "CCSD(T)": 18.57, "ZBL": 36.25, "Kr–C": 27.39, "Molière": 35.91}, {"distance_Å": 1.4, "r²SCAN": 9.107, "LDA": 7.455, "PBE0": 9.074, "ωB97M-V": 9.154, "Hartree–Fock": 11.08, "MP2": 9.031, "CCSD(T)": 9.226, "ZBL": 25.61, "Kr–C": 18.52, "Molière": 23.79}, {"distance_Å": 1.5, "r²SCAN": 3.363, "LDA": 1.871, "PBE0": 3.378, "ωB97M-V": 3.4, "Hartree–Fock": 5.298, "MP2": 3.305, "CCSD(T)": 3.481, "ZBL": 18.36, "Kr–C": 12.61, "Molière": 15.84}, {"distance_Å": 1.6, "r²SCAN": -0.112, "LDA": -1.494, "PBE0": -0.06, "ωB97M-V": -0.08, "Hartree–Fock": 1.839, "MP2": -0.154, "CCSD(T)": 0.014, "ZBL": 13.33, "Kr–C": 8.627, "Molière": 10.6}, {"distance_Å": 1.8, "r²SCAN": -3.272, "LDA": -4.52, "PBE0": -3.173, "ωB97M-V": -3.246, "Hartree–Fock": -1.228, "MP2": -3.291, "CCSD(T)": -3.124, "ZBL": 7.27, "Kr–C": 4.092, "Molière": 4.794}], "closest_approach": {"about": "The turning point of a head-on collision with that energy in the centre-of-mass frame, by interpolating each method's energies.", "values": [{"energy_eV": 1, "distance_Å": {"r²SCAN": 1.561, "LDA": 1.521, "PBE0": 1.563, "ωB97M-V": 1.562, "Hartree–Fock": 1.636, "MP2": 1.56, "CCSD(T)": 1.565, "ZBL": 2.551, "Kr–C": 2.188, "Molière": 2.204}, "formulas'_errors_in_%_of_r²SCAN's_distance": {"ZBL": 63.4, "Kr–C": 40.1, "Molière": 41.2}, "of_the_methods_but_Hartree–Fock": {"spread_in_%_of_r²SCAN's_distance": 2.8, "against_ZBL": "all stop the atoms closer together"}}, {"energy_eV": 3, "distance_Å": {"r²SCAN": 1.508, "LDA": 1.475, "PBE0": 1.509, "ωB97M-V": 1.509, "Hartree–Fock": 1.56, "MP2": 1.507, "CCSD(T)": 1.511, "ZBL": 2.118, "Kr–C": 1.884, "Molière": 1.92}, "formulas'_errors_in_%_of_r²SCAN's_distance": {"ZBL": 40.4, "Kr–C": 24.9, "Molière": 27.3}, "of_the_methods_but_Hartree–Fock": {"spread_in_%_of_r²SCAN's_distance": 2.4, "against_ZBL": "all stop the atoms closer together"}}, {"energy_eV": 10, "distance_Å": {"r²SCAN": 1.388, "LDA": 1.367, "PBE0": 1.387, "ωB97M-V": 1.389, "Hartree–Fock": 1.415, "MP2": 1.387, "CCSD(T)": 1.39, "ZBL": 1.693, "Kr–C": 1.561, "Molière": 1.614}, "formulas'_errors_in_%_of_r²SCAN's_distance": {"ZBL": 22.0, "Kr–C": 12.5, "Molière": 16.3}, "of_the_methods_but_Hartree–Fock": {"spread_in_%_of_r²SCAN's_distance": 1.6, "against_ZBL": "all stop the atoms closer together"}}, {"energy_eV": 30, "distance_Å": {"r²SCAN": 1.219, "LDA": 1.206, "PBE0": 1.218, "ωB97M-V": 1.219, "Hartree–Fock": 1.232, "MP2": 1.218, "CCSD(T)": 1.22, "ZBL": 1.354, "Kr–C": 1.277, "Molière": 1.344}, "formulas'_errors_in_%_of_r²SCAN's_distance": {"ZBL": 11.1, "Kr–C": 4.8, "Molière": 10.2}, "of_the_methods_but_Hartree–Fock": {"spread_in_%_of_r²SCAN's_distance": 1.1, "against_ZBL": "all stop the atoms closer together"}}, {"energy_eV": 100, "distance_Å": {"r²SCAN": 0.986, "LDA": 0.979, "PBE0": 0.985, "ωB97M-V": 0.987, "Hartree–Fock": 0.994, "MP2": 0.987, "CCSD(T)": 0.988, "ZBL": 1.031, "Kr–C": 0.985, "Molière": 1.058}, "formulas'_errors_in_%_of_r²SCAN's_distance": {"ZBL": 4.5, "Kr–C": -0.1, "Molière": 7.2}, "of_the_methods_but_Hartree–Fock": {"spread_in_%_of_r²SCAN's_distance": 0.8, "against_ZBL": "all stop the atoms closer together"}}, {"energy_eV": 300, "distance_Å": {"r²SCAN": 0.75, "LDA": 0.747, "PBE0": 0.75, "ωB97M-V": 0.75, "Hartree–Fock": 0.753, "MP2": 0.75, "CCSD(T)": 0.751, "ZBL": 0.776, "Kr–C": 0.745, "Molière": 0.811}, "formulas'_errors_in_%_of_r²SCAN's_distance": {"ZBL": 3.4, "Kr–C": -0.6, "Molière": 8.2}, "of_the_methods_but_Hartree–Fock": {"spread_in_%_of_r²SCAN's_distance": 0.5, "against_ZBL": "all stop the atoms closer together"}}, {"energy_eV": 1000, "distance_Å": {"r²SCAN": 0.527, "LDA": 0.526, "PBE0": 0.527, "ωB97M-V": 0.527, "Hartree–Fock": 0.528, "MP2": 0.527, "CCSD(T)": 0.527, "ZBL": 0.54, "Kr–C": 0.522, "Molière": 0.564}, "formulas'_errors_in_%_of_r²SCAN's_distance": {"ZBL": 2.5, "Kr–C": -1.0, "Molière": 7.0}, "of_the_methods_but_Hartree–Fock": {"spread_in_%_of_r²SCAN's_distance": 0.3, "against_ZBL": "all stop the atoms closer together"}}, {"energy_eV": 3000, "distance_Å": {"r²SCAN": 0.3574, "LDA": 0.357, "PBE0": 0.3573, "ωB97M-V": 0.3574, "Hartree–Fock": 0.3577, "MP2": 0.3575, "CCSD(T)": 0.3575, "ZBL": 0.3678, "Kr–C": 0.3566, "Molière": 0.3713}, "formulas'_errors_in_%_of_r²SCAN's_distance": {"ZBL": 2.9, "Kr–C": -0.2, "Molière": 3.9}, "of_the_methods_but_Hartree–Fock": {"spread_in_%_of_r²SCAN's_distance": 0.2, "against_ZBL": "all stop the atoms closer together"}}]}, "momentum_transfer_cross_section": {"about": "The classical scattering integral of 1 − cos θ over the impact area, at that energy in the centre-of-mass frame, by our own quadrature. A calculated curve counts only where it's positive, so the pair's attraction is left out. The nuclear stopping is the energy that the moving atom loses to one at rest, integrated over the impact area, and so is that area times half its loss in a head-on collision. It's for the elements' mean masses, and leaves out electronic stopping.", "values": [{"energy_eV": 100, "area_Å²": {"r²SCAN": 3.56, "LDA": 3.5, "PBE0": 3.55, "ωB97M-V": 3.56, "Hartree–Fock": 3.6, "MP2": 3.55, "CCSD(T)": 3.56, "ZBL": 3.95, "Kr–C": 3.59, "Molière": 4.08}, "formulas'_errors_in_%_of_r²SCAN's_area": {"ZBL": 11.0, "Kr–C": 1.0, "Molière": 14.8}, "nuclear_stopping": {"F on Bi": {"energy_in_the_laboratory_eV": 109, "eV_Å²": {"r²SCAN": 59.3, "ZBL": 65.8}}, "Bi on F": {"energy_in_the_laboratory_eV": 1200, "eV_Å²": {"r²SCAN": 652.0, "ZBL": 724.0}}}}, {"energy_eV": 300, "area_Å²": {"r²SCAN": 2.18, "LDA": 2.15, "PBE0": 2.17, "ωB97M-V": 2.18, "Hartree–Fock": 2.19, "MP2": 2.18, "CCSD(T)": 2.18, "ZBL": 2.3, "Kr–C": 2.12, "Molière": 2.5}, "formulas'_errors_in_%_of_r²SCAN's_area": {"ZBL": 5.9, "Kr–C": -2.4, "Molière": 14.7}, "nuclear_stopping": {"F on Bi": {"energy_in_the_laboratory_eV": 327, "eV_Å²": {"r²SCAN": 109.0, "ZBL": 115.0}}, "Bi on F": {"energy_in_the_laboratory_eV": 3600, "eV_Å²": {"r²SCAN": 1200.0, "ZBL": 1270.0}}}}, {"energy_eV": 1000, "area_Å²": {"r²SCAN": 1.11, "LDA": 1.1, "PBE0": 1.11, "ωB97M-V": 1.11, "Hartree–Fock": 1.12, "MP2": 1.11, "CCSD(T)": 1.11, "ZBL": 1.17, "Kr–C": 1.09, "Molière": 1.29}, "formulas'_errors_in_%_of_r²SCAN's_area": {"ZBL": 5.1, "Kr–C": -2.2, "Molière": 15.7}, "nuclear_stopping": {"F on Bi": {"energy_in_the_laboratory_eV": 1091, "eV_Å²": {"r²SCAN": 185.0, "ZBL": 195.0}}, "Bi on F": {"energy_in_the_laboratory_eV": 12000, "eV_Å²": {"r²SCAN": 2040.0, "ZBL": 2140.0}}}}, {"energy_eV": 3000, "area_Å²": {"r²SCAN": 0.542, "LDA": 0.54, "PBE0": 0.542, "ωB97M-V": 0.542, "Hartree–Fock": 0.543, "MP2": 0.542, "CCSD(T)": 0.542, "ZBL": 0.568, "Kr–C": 0.533, "Molière": 0.603}, "formulas'_errors_in_%_of_r²SCAN's_area": {"ZBL": 4.9, "Kr–C": -1.6, "Molière": 11.2}, "nuclear_stopping": {"F on Bi": {"energy_in_the_laboratory_eV": 3273, "eV_Å²": {"r²SCAN": 271.0, "ZBL": 284.0}}, "Bi on F": {"energy_in_the_laboratory_eV": 36000, "eV_Å²": {"r²SCAN": 2980.0, "ZBL": 3130.0}}}}]}, "electronic_states": {"about": "In r²SCAN. The screening is the energy as a share of the bare nuclei's repulsion. The spin is the excess of electrons with one spin over those with the other, or 2S. Where S² is well over S(S + 1), the determinant mixes several spin states, and its spin needn't be the true ground state's. Other methods' spins are given where their lowest configuration's differs. A dipole is positive if the second atom's end is. The next configuration's energy is over the lowest's, and is given only where one that was run lies within 1 eV. It has to differ in its numbers of σ, π, δ or φ electrons, or of doubly filled orbitals.", "values": [{"distance_Å": 0.25, "screening": 0.169, "electrons": "32 σ, 40 π, 16 δ, 4 φ", "spin": 0, "S²": 0.0, "highest_filled_level_eV": -2.39, "dipole_D": -4.52, "spin_in_other_methods": {"LDA": 2, "PBE0": 2, "Hartree–Fock": 2}, "next_configuration_eV": 0.05, "starts_tried": 19}, {"distance_Å": 0.3, "screening": 0.131, "electrons": "32 σ, 40 π, 16 δ, 4 φ", "spin": 0, "S²": 0.0, "highest_filled_level_eV": -2.59, "dipole_D": -5.09, "spin_in_other_methods": {"Hartree–Fock": 2}, "next_configuration_eV": 0.19, "starts_tried": 15}, {"distance_Å": 0.35, "screening": 0.103, "electrons": "33 σ, 39 π, 16 δ, 4 φ", "spin": 0, "S²": 1.01, "highest_filled_level_eV": -3.77, "dipole_D": -0.91, "spin_in_other_methods": {"LDA": 2, "PBE0": 2, "ωB97M-V": 2, "Hartree–Fock": 2, "MP2": 2, "CCSD(T)": 2}, "next_configuration_eV": 0.5, "starts_tried": 11}, {"distance_Å": 0.4, "screening": 0.0828, "electrons": "33 σ, 39 π, 16 δ, 4 φ", "spin": 2, "S²": 2.01, "highest_filled_level_eV": -3.74, "dipole_D": -0.98, "next_configuration_eV": 0.42, "starts_tried": 12}, {"distance_Å": 0.45, "screening": 0.0672, "electrons": "33 σ, 39 π, 16 δ, 4 φ", "spin": 2, "S²": 2.01, "highest_filled_level_eV": -4.03, "dipole_D": 0.03, "starts_tried": 11}, {"distance_Å": 0.5, "screening": 0.0548, "electrons": "33 σ, 39 π, 16 δ, 4 φ", "spin": 2, "S²": 2.01, "highest_filled_level_eV": -4.68, "dipole_D": 1.29, "starts_tried": 11}, {"distance_Å": 0.6, "screening": 0.0367, "electrons": "32 σ, 40 π, 16 δ, 4 φ", "spin": 0, "S²": 0.0, "highest_filled_level_eV": -3.61, "dipole_D": -1.25, "starts_tried": 8}, {"distance_Å": 0.7, "screening": 0.0251, "electrons": "32 σ, 40 π, 16 δ, 4 φ", "spin": 0, "S²": 0.0, "highest_filled_level_eV": -4.38, "dipole_D": -0.46, "starts_tried": 7}, {"distance_Å": 0.8, "screening": 0.0175, "electrons": "32 σ, 40 π, 16 δ, 4 φ", "spin": 0, "S²": 0.0, "highest_filled_level_eV": -4.39, "dipole_D": -0.76, "starts_tried": 8}, {"distance_Å": 0.9, "screening": 0.0125, "electrons": "33 σ, 39 π, 16 δ, 4 φ", "spin": 2, "S²": 2.01, "highest_filled_level_eV": -4.03, "dipole_D": -3.59, "next_configuration_eV": 0.32, "starts_tried": 14}, {"distance_Å": 1.0, "screening": 0.00872, "electrons": "34 σ, 38 π, 16 δ, 4 φ", "spin": 2, "S²": 2.01, "highest_filled_level_eV": -3.97, "dipole_D": -4.86, "next_configuration_eV": 0.64, "starts_tried": 16}, {"distance_Å": 1.1, "screening": 0.00583, "electrons": "34 σ, 38 π, 16 δ, 4 φ", "spin": 2, "S²": 2.01, "highest_filled_level_eV": -4.64, "dipole_D": -3.59, "starts_tried": 13}, {"distance_Å": 1.2, "screening": 0.00372, "electrons": "34 σ, 38 π, 16 δ, 4 φ", "spin": 2, "S²": 2.01, "highest_filled_level_eV": -4.46, "dipole_D": -2.64, "starts_tried": 11}, {"distance_Å": 1.3, "screening": 0.00223, "electrons": "34 σ, 38 π, 16 δ, 4 φ", "spin": 2, "S²": 2.01, "highest_filled_level_eV": -4.43, "dipole_D": -1.86, "starts_tried": 10}, {"distance_Å": 1.4, "screening": 0.00119, "electrons": "34 σ, 38 π, 16 δ, 4 φ", "spin": 2, "S²": 2.01, "highest_filled_level_eV": -4.5, "dipole_D": -1.13, "starts_tried": 10}, {"distance_Å": 1.5, "screening": 0.000469, "electrons": "34 σ, 38 π, 16 δ, 4 φ", "spin": 2, "S²": 2.01, "highest_filled_level_eV": -4.62, "dipole_D": -0.43, "starts_tried": 10}, {"distance_Å": 1.6, "screening": -1.66e-05, "electrons": "34 σ, 38 π, 16 δ, 4 φ", "spin": 2, "S²": 2.01, "highest_filled_level_eV": -4.78, "dipole_D": 0.26, "starts_tried": 10}, {"distance_Å": 1.8, "screening": -0.000548, "electrons": "34 σ, 38 π, 16 δ, 4 φ", "spin": 2, "S²": 2.01, "highest_filled_level_eV": -5.12, "dipole_D": 1.59, "starts_tried": 10}]}, "convergence_with_the_basis": [{"distance_Å": 0.35, "r²SCAN_eV": {"double_zeta": 3193.0, "triple_zeta": 3167.0, "quadruple_zeta": 3164.4}, "triple_over_quadruple_in_%": 0.1}, {"distance_Å": 0.8, "r²SCAN_eV": {"double_zeta": 240.6, "triple_zeta": 235.9, "quadruple_zeta": 235.1}, "triple_over_quadruple_in_%": 0.4}, {"distance_Å": 1.2, "r²SCAN_eV": {"double_zeta": 33.83, "triple_zeta": 33.35, "quadruple_zeta": 33.3}, "triple_over_quadruple_in_%": 0.2}, {"distance_Å": 1.5, "r²SCAN_eV": {"double_zeta": 3.539, "triple_zeta": 3.363, "quadruple_zeta": 3.337}, "triple_over_quadruple_in_%": 0.8}], "against_VASP": {"about": "How close VASP's PAW files can come. These are other runs than those above: r²SCAN without spin and with Fermi smearing of 0.3 eV, for the pair and its atoms, so that both codes treat spin and occupations alike. The values are free energies. VASP had its PBE-made files, a cubic box of 11 Å and the stated cutoff. Its error is against PySCF with all electrons, and includes those of its frozen cores, its overlapping spheres, its cutoff and its box, and that of PySCF's basis. The box's reached 3.5% in tests with Cs, at 3 eV. VASP's error is given as a percentage only where the all-electron repulsion is over 3 eV. A null is a run that didn't converge or finish, as VASP's may not where its spheres overlap far.", "values": [{"distance_Å": 0.9, "all_electrons_eV": 147.6, "VASP_eV": {"F and Bi at 400 eV": 69.75, "F and Bi_d at 400 eV": 122.9, "F_h_GW and Bi_sv_GW at 900 eV": 161.0}, "error_in_%": {"F and Bi at 400 eV": -52.8, "F and Bi_d at 400 eV": -16.7, "F_h_GW and Bi_sv_GW at 900 eV": 9.1}}, {"distance_Å": 1.0, "all_electrons_eV": 92.64, "VASP_eV": {"F and Bi at 400 eV": 43.76, "F and Bi_d at 400 eV": 72.06, "F_h_GW and Bi_sv_GW at 900 eV": 100.2}, "error_in_%": {"F and Bi at 400 eV": -52.8, "F and Bi_d at 400 eV": -22.2, "F_h_GW and Bi_sv_GW at 900 eV": 8.2}}, {"distance_Å": 1.1, "all_electrons_eV": 56.0, "VASP_eV": {"F and Bi at 400 eV": 26.87, "F and Bi_d at 400 eV": 41.78, "F_h_GW and Bi_sv_GW at 900 eV": 61.28}, "error_in_%": {"F and Bi at 400 eV": -52.0, "F and Bi_d at 400 eV": -25.4, "F_h_GW and Bi_sv_GW at 900 eV": 9.4}}, {"distance_Å": 1.2, "all_electrons_eV": 32.35, "VASP_eV": {"F and Bi at 400 eV": 15.94, "F and Bi_d at 400 eV": 24.21, "F_h_GW and Bi_sv_GW at 900 eV": 34.9}, "error_in_%": {"F and Bi at 400 eV": -50.7, "F and Bi_d at 400 eV": -25.2, "F_h_GW and Bi_sv_GW at 900 eV": 7.9}}, {"distance_Å": 1.3, "all_electrons_eV": 17.41, "VASP_eV": {"F and Bi at 400 eV": 8.829, "F and Bi_d at 400 eV": 13.61, "F_h_GW and Bi_sv_GW at 900 eV": 18.15}, "error_in_%": {"F and Bi at 400 eV": -49.3, "F and Bi_d at 400 eV": -21.8, "F_h_GW and Bi_sv_GW at 900 eV": 4.3}}, {"distance_Å": 1.4, "all_electrons_eV": 8.078, "VASP_eV": {"F and Bi at 400 eV": 4.114, "F and Bi_d at 400 eV": 6.741, "F_h_GW and Bi_sv_GW at 900 eV": 8.25}, "error_in_%": {"F and Bi at 400 eV": -49.1, "F and Bi_d at 400 eV": -16.5, "F_h_GW and Bi_sv_GW at 900 eV": 2.1}}, {"distance_Å": 1.5, "all_electrons_eV": 2.33, "VASP_eV": {"F and Bi at 400 eV": 0.863, "F and Bi_d at 400 eV": 2.068, "F_h_GW and Bi_sv_GW at 900 eV": 2.403}}, {"distance_Å": 1.6, "all_electrons_eV": -1.145, "VASP_eV": {"F and Bi at 400 eV": -1.45, "F and Bi_d at 400 eV": -1.079, "F_h_GW and Bi_sv_GW at 900 eV": -1.098}}, {"distance_Å": 1.8, "all_electrons_eV": -4.301, "VASP_eV": {"F and Bi at 400 eV": -4.15, "F and Bi_d at 400 eV": -4.224, "F_h_GW and Bi_sv_GW at 900 eV": -4.293}}, {"distance_Å": 2.0, "all_electrons_eV": -5.026, "VASP_eV": {"F and Bi at 400 eV": -5.0, "F and Bi_d at 400 eV": -5.011, "F_h_GW and Bi_sv_GW at 900 eV": -5.038}}]}, "run_times": ["a free atom's levels in PySCF, in r²SCAN and then Hartree–Fock, to choose its frozen core, 2 runs (1 atoms): 3 to 11 s each on 16 vCPUs (AMD EPYC, Intel Xeon).", "all-electron runs of a free atom in PySCF: a search of its configurations in r²SCAN, and then LDA, PBE0, ωB97M-V, Hartree–Fock, MP2 and CCSD(T), 2 runs (1 atoms): 6 to 87 s each on 16 vCPUs (AMD EPYC).", "all-electron runs of the pair at each distance in PySCF: a search of its configurations in r²SCAN, and then LDA, PBE0, ωB97M-V, Hartree–Fock, MP2 and CCSD(T) (2 atoms): 2,081 s on 32 vCPUs (AMD EPYC).", "a search of the pair's configurations, in all-electron Hartree–Fock in PySCF (2 atoms): 557 s on 16 vCPUs (AMD EPYC).", "all-electron r²SCAN single points without spin in PySCF, of the pair and its atoms (2 atoms): 97 s on 16 vCPUs (AMD EPYC)."]}